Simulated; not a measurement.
{"material": "amorphous Si₆₀Al₂₃Ca₁₇ oxynitride with 59% N", "nominal_atomic_percent": {"Al": 9.9, "Ca": 7.31, "N": 33.62, "O": 23.36, "Si": 25.81}, "how_its_cells_were_made": "The learned potential PET-MAD-S 1.6 cooled 6 melts of about 101 atoms (starting temperature 3600 to 4300 K) at 79 to 95 K/ps, with its pressure corrected to DFT's, to 45% of their starting temperature, and then to 300 K in a few ps. VASP, in r²SCAN+rVV10 without spin, then relaxed each glass's atoms and volume at 0 K. Springs kept the hot anions from pairing. So fast a quench leaves more disorder than a real glass has, and the composition may really crystallise or unmix.", "cell": "Number 2 of 6. One cell's values scatter about the glass's.", "atoms_in_the_cell": {"Al": 10, "Ca": 8, "N": 34, "O": 24, "Si": 26}, "structure": {"method": "A learned potential's quench, last relaxed in r²SCAN+rVV10 by our DFT code.", "cubic_cell_side_angstrom": 10.783, "positions_angstrom": {"Al": [[5.88, 4.26, 8.09], [9.86, 10.76, 4.51], [10.02, 5.62, 6.51], [7.66, 6.63, 7.36], [9.78, 3.11, 5.28], [5.55, 6.43, 1.96], [1.38, 5.78, 2.63], [5.39, 8.4, 5.94], [5.19, 1.08, 8.7], [9.36, 5.09, 9.78]], "Ca": [[3.75, 4.4, 10.09], [8.98, 5.52, 3.01], [0.53, 8.17, 8.21], [1.78, 0.3, 8.65], [7.13, 1.14, 1.23], [0.58, 9.21, 1.41], [6.97, 9.01, 2.49], [8.2, 1.1, 7.61]], "N": [[4.3, 6.36, 0.48], [8.49, 3.52, 10.3], [2.37, 3.33, 0.62], [0.34, 4.44, 9.73], [4.14, 4.48, 7.44], [8.04, 0.33, 3.54], [0.03, 1.47, 5.37], [6.79, 7.23, 0.82], [6.61, 2.55, 3.25], [8.44, 10.05, 5.79], [8.12, 8.69, 9.44], [5.3, 8.25, 9.47], [4.38, 7.56, 2.82], [6.25, 5.26, 9.6], [9.53, 2.76, 3.23], [9.03, 9.06, 1.01], [4.61, 6.79, 5.49], [2.58, 3.05, 5.42], [10.66, 2.22, 0.75], [4.09, 9.65, 6.33], [8.56, 0.7, 10.17], [6.64, 8.07, 7.18], [2.27, 8.21, 4.66], [6.23, 2.65, 8.81], [7.93, 2.5, 5.46], [3.33, 9.08, 0.62], [3.95, 1.52, 7.32], [5.1, 3.98, 5.04], [5.77, 1.01, 5.36], [4.03, 3.15, 2.82], [1.51, 2.22, 3.09], [5.78, 3.08, 0.67], [2.78, 5.46, 3.84], [4.1, 0.08, 9.84]], "O": [[10.39, 2.03, 8.8], [9.01, 5.69, 8.12], [6.13, 9.31, 4.59], [6.39, 10.59, 8.27], [10.64, 0.19, 2.81], [8.17, 7.69, 3.92], [10.75, 9.8, 9.8], [6.56, 5.29, 6.79], [10.39, 8.85, 4.8], [0.3, 4.78, 1.7], [1.87, 7.14, 1.61], [5.58, 10.49, 1.45], [2.01, 2.93, 8.17], [3.15, 0.84, 1.56], [0.64, 6.73, 6.29], [10.64, 3.94, 6.99], [1.28, 9.76, 6.76], [9.49, 4.84, 5.05], [9.26, 6.46, 0.04], [6.22, 5.02, 2.61], [0.21, 6.67, 3.61], [2.71, 0.43, 5.04], [2.54, 8.72, 8.85], [8.99, 7.23, 6.32]], "Si": [[0.7, 7.56, 4.87], [6.24, 2.66, 4.96], [4.13, 10.61, 0.79], [3.42, 7.57, 1.37], [2.79, 2.39, 1.94], [5.64, 3.51, 2.27], [5.68, 6.77, 10.31], [6.77, 3.59, 10.21], [0.77, 3.75, 0.5], [3.23, 3.05, 7.03], [1.59, 1.78, 4.76], [3.53, 6.99, 4.2], [4.27, 0.51, 6.0], [10.72, 1.82, 2.44], [3.82, 9.1, 9.7], [6.63, 8.98, 8.57], [8.3, 7.76, 0.18], [3.52, 3.94, 4.23], [2.5, 9.54, 5.75], [7.04, 10.62, 4.89], [9.16, 9.9, 10.28], [0.46, 3.4, 8.39], [8.75, 8.42, 5.23], [8.14, 2.03, 3.73], [5.01, 5.3, 6.11], [9.49, 2.09, 10.28]]}}, "density": {"method": "The volume that VASP's r²SCAN+rVV10 gave after the learned potential's quench.", "known_error": "It was 4% from the measured density (root mean square) in 45 oxide glasses and dense films.", "g_per_cm3": 2.89}, "thermal_conductivity": {"method": "Calculated by the harmonic theory of Allen and Feldman, in r²SCAN+rVV10 without spin, by our plane-wave PAW DFT code. That relaxed the cell's atoms again at its volume, to 0.003 eV/Å, and found its force constants by perturbation theory, at 500 eV and Γ. They were interpolated to 4×4×4 wavevectors, with the long-ranged forces of the Born charges. A mode's diffusivity sums its couplings to the others by the heat flux, and we gave that sum's delta function a Gaussian's standard deviation of 1.5 meV, which is four spacings of the lower half of the modes. The modes have Bose–Einstein statistics, and the structure is frozen at every temperature. Anharmonicity, the long free paths of sound waves, any electrons' heat and a film's interfaces are left out.", "known_error": "It usually reads low, and it failed its check on films. For about 55 bulk oxide glasses at room temperature, it gave a median 0.8 of the measured value, and 0.65 to 1.1 for eight in ten. About a quarter of those were measured as diffusivities, which we multiplied by our own heat capacities. For 19 oxide and nitride films the median was 0.8 too, but that range was 0.5 to 1.6, and it predicted the changes between one laboratory's films no better than assuming none. In–Zn and In–Ga–Zn oxides read 0.45 to 0.75, and no oxide of Hf or Zr could be checked. Other temperatures are nearly unchecked, and the cold values can be much lower still, as Si₃N₄'s was at 100 K.", "at_300_k_w_per_m_k": 1.11, "along_x_y_and_z_at_300_k_w_per_m_k": [1.11, 1.26, 0.954], "by_temperature_w_per_m_k": {"100 K": 0.452, "150 K": 0.694, "200 K": 0.875, "250 K": 1.01, "300 K": 1.11, "400 K": 1.24, "500 K": 1.32, "600 K": 1.37}}, "dielectric_response": {"method": "Perturbation theory in r²SCAN+rVV10 by our DFT code, on a shifted 2×2×2 mesh, with the ions' part from the harmonic modes at Γ. One soft mode can dominate that part in a cell.", "known_error": "These weren't themselves checked against measurements. In 356 oxide cells both constants were a median 2% above those of a method in VASP, whose static constant erred by about 25% against measured oxides. That one was 1.6 to 1.8 times too high for five of nine films with much La or Zr, and only 0.4 to 0.6 of the four highest measured constants, those of Nb₂O₅, SrTa₂O₆, LaLuO₃ and a bismuth borate.", "electronic_dielectric_constant": 3.4, "static_dielectric_constant": 9.1, "mean_born_charges_e": {"Al": 2.71, "Ca": 2.45, "N": -2.33, "O": -1.98, "Si": 3.07}}, "run_times": ["r²SCAN+rVV10 relaxation, perturbation theory with a field and Allen–Feldman sums in our DFT code (102 atoms): 382 s on 16 vCPUs (AMD EPYC)."]}